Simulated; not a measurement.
{"formula": "Bi2MgTiO6", "space_group": "P4mm", "property": "refractive index and optical absorption", "method": {"name": "r²SCAN by independent particles, moved to HSE06's gap, without excitons, local fields, phonons or spin–orbit coupling", "program": "dft", "known_error": "In our tests on 54 crystals with direct gaps over 1.2 eV, it missed the refractive index measured below the gap by 3% on average, while Abbe numbers were about a quarter too high, and absorption near the edge was often only half the measured."}, "notes": ["If p, d or f levels of Bi form a band edge, spin–orbit coupling mixes them, which can brighten a weak or forbidden transition, though not one that parity forbids.", "The onsets share the error of HSE06's gap. In our tests on 25 oxides of early transition metals to which it gave 2 to 4 eV, HSE06 missed the measured gap, mostly an edge of absorption, by 0.4 eV on average, and was usually too wide.", "The remaining notes are on the crystal's structure and ground state.", "The gap in r²SCAN is typically 20 to 30% too narrow, by our tests.", "With spin–orbit coupling a gap in r²SCAN is usually too narrow, so it needn't be nearer the real one than the gap without."], "caution": "Some of these results are doubtful; see the notes after them.", "structure": {"cell": {"a": 5.28, "c": 4.769}, "sites": [["Bi", "2c", 0.5, 0, 0], ["Mg", "1a", 0, 0, 0.4279], ["Ti", "1b", 0.5, 0.5, 0.4216], ["O", "1a", 0, 0, 0.8353], ["O", "1b", 0.5, 0.5, 0.7924], ["O", "4d", 0.2574, 0.2574, 0.2838]], "relaxed_in": "r²SCAN", "starting_structure": "a calculated one from the Alexandria database"}, "values": {"refractive_index_at_long_wavelengths": 2.34, "electronic_permittivity": 5.49, "refractive_index_at_589_nm": 2.45, "refractive_index_at_589_nm_by_polarisation": {"across c": 2.52, "along c": 2.32}, "birefringence_at_long_wavelengths": 0.153, "birefringence_at_589_nm": 0.193, "abbe_number": null, "onset_of_direct_absorption_at_1_per_μm_eV": 3.4, "onset_above_band_gap_eV": 1.06, "onset_of_direct_absorption_at_10_per_μm_eV": 3.64, "direct_absorption_at_589_nm_per_μm": 0, "efficiency_of_an_ideal_solar_cell_0.5_μm_thick_by_direct_absorption_percent": 1.1}, "ground_state": {"method": "r²SCAN", "program": "dft", "energy_above_hull_meV_per_atom": 63, "magnetic_order": "none"}, "notes_on_the_results": {"notes": ["Every transition is moved up by 0.63 eV, which makes the least direct gap 3.39 eV, as in HSE06. The band gap in HSE06 is 2.34 eV, and without phonons nothing is absorbed between the two.", "The transition across r²SCAN's least direct gap, at Z, is weak: its Kane energy 2|p|²/m is 0.43 eV, as a mean over polarisations (0.64 across c and 0.00 along c). That is summed over the 2 transitions within about 0.03 eV of the lowest. The first transition at that point whose mean Kane energy is 1 eV or more lies 0.98 eV higher.", "The polarisations' onsets lie close together: their spread, from where one reaches 1 per μm to where all do, is 0.02 eV.", "Up to 10 eV, the mean ε₂, smoothed by 0.1 eV, has peaks of 2.7 at 3.8 eV, 5.8 at 5.0 eV and 11 at 6.6 eV.", "The mean index rises by 0.0948 from 656 to 486 nm, for an Abbe number of 15.4, which doesn't count, since with phonons the crystal would absorb some of that light across its indirect gap.", "Sunlight (AM1.5G) offers 8.4 mA/cm² above the band gap of 2.34 eV, of which a film 500 nm thick on a mirror, with no reflection at its front, absorbs 0.6 by direct transitions. With only the radiative loss of a perfect absorber with that gap, a film's efficiency would be 1.1%. With so indirect a gap a real film also absorbs with a phonon's help, as silicon does, and could be far more efficient.", "Spin–orbit coupling, which is left out, narrows the least direct gap by 0.46 eV, and may move the onsets by as much. A solar cell's efficiency could be far from this one.", "The remaining notes are on the crystal's structure and ground state.", "Another structure of this formula, one from the Materials Project in space group R3, lies 49 meV per atom below the crystal."]}, "run_times": {"this_property": ["HSE06 single point with band energies (10 atoms, 5×5×5 k-mesh, bands at 5 k-points): 24 s on 16 vCPUs (Intel Xeon).", "r²SCAN single point with independent-particle optics (10 atoms, 128 k-points, 79 bands, k·p interpolation between the k-points): 55 s on 4 vCPUs (Intel Xeon).", "r²SCAN single point with independent-particle optics (10 atoms, 128 k-points, 1 k-point for the optics, 22 empty bands): 21 s on 4 vCPUs (Intel Xeon).", "Together these used 11 vCPU-minutes."]}}